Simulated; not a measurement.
{"material": "amorphous BaO on GaN", "family": "amorphous insulators on GaN and silicon carbide", "design": {"channel": "GaN", "host": "Ba", "guest": null, "share": 0.5, "nitrogen": 0}, "what": "one periodic stack of amorphous BaO and GaN(0001), with two interfaces", "formula": "Ba47Ga120H18N120O56", "method": "Quenched from the melt with the learned potential PET-MAD, and partly relaxed in r²SCAN with the channel's inner planes held. The barriers use this stack's line-up, HSE06 edges for the channel, and dielectric-dependent PBE0 edges for the vibrating glass. The channel is two mirrored halves, whose backs are capped with hydrogen and face each other across a gap.", "check_against_measurements": {"summary": "Barriers for holes were compared with 18 photoemission values from three groups, mostly of simple oxides on GaN. A change of insulator within one group's values was 0.63 eV off, against 1.03 eV for predicting no change, but among the metal oxides alone it was hardly better than predicting no change. Barriers for electrons failed the same check (1.6 eV off, no better than no change), and oxynitrides, the interface's own dipole and the other properties are unchecked.", "properties": {"barrier for holes": {"bar": "missed, with an error in a change of 0.63 eV, where 0.5 was allowed and predicting no change gives 1.03", "least_change_taken_as_resolved": "0.65 eV"}}, "failed": {"barrier for electrons": "an error in a change of 1.63 eV, against a bar of 0.50 and 1.60 for predicting no change"}}, "known_limit": "Against 12 measured cases on GaN and SiC, ten of this method's conduction edges were within about 0.8 eV, as often high as low. MgO's was about 3 eV too low, and that of an oxide of Al and Ti 1.5 eV too high. So a change in the barrier for electrons between insulators was no better than predicting none.", "caveats": ["By our own rule, a cell is partly crystallised if its cations' strongest Bragg peak is over half a perfect crystal's. Glassy ones have 0.15 to 0.4 of it, and some lie between.", "The hybrid's gaps of these glasses can miss those of real films by about 2 eV either way. Silica's is 9.9 eV against a measured 8.9 (Afanas'ev and Stesmans, 2000), and MgO's barriers on GaN are 2.3 eV for holes and 0.1 for electrons, against a measured 1.2 and 2.8 (Supardan and colleagues, 2019)."], "quench_ps": 13.8, "partly_crystallised": false, "strongest_bragg_peak_of_the_cations": 0.356, "barriers_ev": {"electrons": 0.302, "holes": 0.24}, "r2scan_gap_at_one_k_point_ev": 1.664, "largest_force_left_ev_angstrom": 0.049, "structure_from_learned_potential": {"lattice_angstrom": [[9.567, 5.524, 0.0], [-9.567, 5.524, 0.0], [0.0, 0.0, 54.083]], "sites_fractional": [["Ga", 0.9932, 0.5047, 0.5212], ["Ga", 0.1737, 0.8329, 0.5098], ["Ga", 0.987, 0.9789, 0.5175], ["Ga", 0.1684, 0.3305, 0.5219], ["Ga", 0.3306, 0.6648, 0.5212], ["Ga", 0.3192, 0.1537, 0.5211], ["Ga", 0.5051, 0.5072, 0.5208], ["Ga", 0.6671, 0.834, 0.5108], ["Ga", 0.5094, 0.0031, 0.5215], ["Ga", 0.6607, 0.3358, 0.5218], ["Ga", 0.8408, 0.6881, 0.5174], ["Ga", 0.8394, 0.1672, 0.5208], ["N", 0.1659, 0.6617, 0.5066], ["N", 0.3422, 0.0012, 0.5069], ["N", 0.1544, 0.1564, 0.5081], ["N", 0.3342, 0.5004, 0.5084], ["N", 0.4979, 0.8322, 0.5073], ["N", 0.4892, 0.3288, 0.5091], ["N", 0.6681, 0.668, 0.5051], ["N", 0.8339, 0.0006, 0.5055], ["N", 0.6719, 0.172, 0.5087], ["N", 0.8272, 0.5076, 0.5085], ["N", 0.0099, 0.8334, 0.503], ["N", 0.0029, 0.3393, 0.5091], ["Ga", 0.1661, 0.6623, 0.4701], ["Ga", 0.3377, 0.0039, 0.4702], ["Ga", 0.1658, 0.1664, 0.4717], ["Ga", 0.3334, 0.4994, 0.472], ["Ga", 0.4969, 0.8332, 0.4705], ["Ga", 0.4989, 0.3329, 0.4722], ["Ga", 0.666, 0.6641, 0.4693], ["Ga", 0.8354, 0.0029, 0.4695], ["Ga", 0.6681, 0.1682, 0.4721], ["Ga", 0.8322, 0.5, 0.4718], ["Ga", 0.9994, 0.8333, 0.468], ["Ga", 0.0011, 0.3343, 0.4723], ["N", 0.0, 0.5, 0.4589], ["N", 0.1667, 0.8333, 0.4589], ["N", 0.0, 0.0, 0.4589], ["N", 0.1667, 0.3333, 0.4589], ["N", 0.3333, 0.6667, 0.4589], ["N", 0.3333, 0.1667, 0.4589], ["N", 0.5, 0.5, 0.4589], ["N", 0.6667, 0.8333, 0.4589], ["N", 0.5, 0.0, 0.4589], ["N", 0.6667, 0.3333, 0.4589], ["N", 0.8333, 0.6667, 0.4589], ["N", 0.8333, 0.1667, 0.4589], ["Ga", 0.0, 0.5, 0.4227], ["Ga", 0.1667, 0.8333, 0.4227], ["Ga", 0.0, 0.0, 0.4227], ["Ga", 0.1667, 0.3333, 0.4227], ["Ga", 0.3333, 0.6667, 0.4227], ["Ga", 0.3333, 0.1667, 0.4227], ["Ga", 0.5, 0.5, 0.4227], ["Ga", 0.6667, 0.8333, 0.4227], ["Ga", 0.5, 0.0, 0.4227], ["Ga", 0.6667, 0.3333, 0.4227], ["Ga", 0.8333, 0.6667, 0.4227], ["Ga", 0.8333, 0.1667, 0.4227], ["N", 0.1667, 0.6667, 0.4109], ["N", 0.3333, 1.0, 0.4109], ["N", 0.1667, 0.1667, 0.4109], ["N", 0.3333, 0.5, 0.4109], ["N", 0.5, 0.8333, 0.4109], ["N", 0.5, 0.3333, 0.4109], ["N", 0.6667, 0.6667, 0.4109], ["N", 0.8333, 1.0, 0.4109], ["N", 0.6667, 0.1667, 0.4109], ["N", 0.8333, 0.5, 0.4109], ["N", 0.0, 0.8333, 0.4109], ["N", 1.0, 0.3333, 0.4109], ["Ga", 0.1667, 0.6667, 0.3747], ["Ga", 0.3333, 1.0, 0.3747], ["Ga", 0.1667, 0.1667, 0.3747], ["Ga", 0.3333, 0.5, 0.3747], ["Ga", 0.5, 0.8333, 0.3747], ["Ga", 0.5, 0.3333, 0.3747], ["Ga", 0.6667, 0.6667, 0.3747], ["Ga", 0.8333, 1.0, 0.3747], ["Ga", 0.6667, 0.1667, 0.3747], ["Ga", 0.8333, 0.5, 0.3747], ["Ga", 0.0, 0.8333, 0.3747], ["Ga", 1.0, 0.3333, 0.3747], ["N", 0.0, 0.5, 0.3629], ["N", 0.1667, 0.8333, 0.3629], ["N", 0.0, 0.0, 0.3629], ["N", 0.1667, 0.3333, 0.3629], ["N", 0.3333, 0.6667, 0.3629], ["N", 0.3333, 0.1667, 0.3629], ["N", 0.5, 0.5, 0.3629], ["N", 0.6667, 0.8333, 0.3629], ["N", 0.5, 0.0, 0.3629], ["N", 0.6667, 0.3333, 0.3629], ["N", 0.8333, 0.6667, 0.3629], ["N", 0.8333, 0.1667, 0.3629], ["Ga", 0.0, 0.5, 0.3267], ["Ga", 0.1667, 0.8333, 0.3267], ["Ga", 0.0, 0.0, 0.3267], ["Ga", 0.1667, 0.3333, 0.3267], ["Ga", 0.3333, 0.6667, 0.3267], ["Ga", 0.3333, 0.1667, 0.3267], ["Ga", 0.5, 0.5, 0.3267], ["Ga", 0.6667, 0.8333, 0.3267], ["Ga", 0.5, 0.0, 0.3267], ["Ga", 0.6667, 0.3333, 0.3267], ["Ga", 0.8333, 0.6667, 0.3267], ["Ga", 0.8333, 0.1667, 0.3267], ["N", 0.1667, 0.6667, 0.3149], ["N", 0.3333, 1.0, 0.3149], ["N", 0.1667, 0.1667, 0.3149], ["N", 0.3333, 0.5, 0.3149], ["N", 0.5, 0.8333, 0.3149], ["N", 0.5, 0.3333, 0.3149], ["N", 0.6667, 0.6667, 0.3149], ["N", 0.8333, 1.0, 0.3149], ["N", 0.6667, 0.1667, 0.3149], ["N", 0.8333, 0.5, 0.3149], ["N", 0.0, 0.8333, 0.3149], ["N", 1.0, 0.3333, 0.3149], ["H", 0.3333, 1.0, 0.296], ["H", 0.1667, 0.1667, 0.296], ["H", 0.3333, 0.5, 0.296], ["H", 0.5, 0.8333, 0.296], ["H", 0.6667, 0.6667, 0.296], ["H", 0.6667, 0.1667, 0.296], ["H", 0.8333, 0.5, 0.296], ["H", 0.0, 0.8333, 0.296], ["H", 1.0, 0.3333, 0.296], ["Ga", 0.0098, 0.5078, 0.9965], ["Ga", 0.1736, 0.8459, 0.9976], ["Ga", 0.9898, 0.9883, 0.0071], ["Ga", 0.1747, 0.3266, 0.0013], ["Ga", 0.3488, 0.6697, 0.0036], ["Ga", 0.3291, 0.1868, 0.001], ["Ga", 0.4938, 0.5117, 0.0025], ["Ga", 0.6456, 0.8113, 0.0031], ["Ga", 0.5041, 0.002, 0.9976], ["Ga", 0.6621, 0.3329, 0.9976], ["Ga", 0.8287, 0.668, 0.9974], ["Ga", 0.8365, 0.1652, 0.9964], ["N", 0.1776, 0.6765, 0.0098], ["N", 0.3398, 0.0166, 0.0099], ["N", 0.1528, 0.1547, 0.0147], ["N", 0.3245, 0.4954, 0.0147], ["N", 0.5007, 0.8422, 0.0145], ["N", 0.5021, 0.3443, 0.0119], ["N", 0.6689, 0.6624, 0.0143], ["N", 0.8209, 0.9888, 0.0104], ["N", 0.6717, 0.1693, 0.01], ["N", 0.8363, 0.5019, 0.0091], ["N", 0.9995, 0.8266, 0.0119], ["N", 0.0054, 0.3339, 0.0094], ["Ga", 0.1671, 0.6676, 0.0471], ["Ga", 0.3348, 0.0021, 0.0468], ["Ga", 0.1667, 0.1665, 0.05], ["Ga", 0.3324, 0.4992, 0.0499], ["Ga", 0.5, 0.8355, 0.0496], ["Ga", 0.5017, 0.3349, 0.048], ["Ga", 0.668, 0.6658, 0.0493], ["Ga", 0.83, 0.9998, 0.0483], ["Ga", 0.6671, 0.167, 0.0466], ["Ga", 0.8335, 0.4999, 0.0462], ["Ga", 0.9999, 0.8297, 0.0484], ["Ga", 0.0004, 0.334, 0.0466], ["N", 0.0, 0.5, 0.0599], ["N", 0.1667, 0.8333, 0.0599], ["N", 0.0, 0.0, 0.0599], ["N", 0.1667, 0.3333, 0.0599], ["N", 0.3333, 0.6667, 0.0599], ["N", 0.3333, 0.1667, 0.0599], ["N", 0.5, 0.5, 0.0599], ["N", 0.6667, 0.8333, 0.0599], ["N", 0.5, 0.0, 0.0599], ["N", 0.6667, 0.3333, 0.0599], ["N", 0.8333, 0.6667, 0.0599], ["N", 0.8333, 0.1667, 0.0599], ["Ga", 0.0, 0.5, 0.096], ["Ga", 0.1667, 0.8333, 0.096], ["Ga", 0.0, 0.0, 0.096], ["Ga", 0.1667, 0.3333, 0.096], ["Ga", 0.3333, 0.6667, 0.096], ["Ga", 0.3333, 0.1667, 0.096], ["Ga", 0.5, 0.5, 0.096], ["Ga", 0.6667, 0.8333, 0.096], ["Ga", 0.5, 0.0, 0.096], ["Ga", 0.6667, 0.3333, 0.096], ["Ga", 0.8333, 0.6667, 0.096], ["Ga", 0.8333, 0.1667, 0.096], ["N", 0.1667, 0.6667, 0.1079], ["N", 0.3333, 1.0, 0.1079], ["N", 0.1667, 0.1667, 0.1079], ["N", 0.3333, 0.5, 0.1079], ["N", 0.5, 0.8333, 0.1079], ["N", 0.5, 0.3333, 0.1079], ["N", 0.6667, 0.6667, 0.1079], ["N", 0.8333, 1.0, 0.1079], ["N", 0.6667, 0.1667, 0.1079], ["N", 0.8333, 0.5, 0.1079], ["N", 0.0, 0.8333, 0.1079], ["N", 1.0, 0.3333, 0.1079], ["Ga", 0.1667, 0.6667, 0.1441], ["Ga", 0.3333, 1.0, 0.1441], ["Ga", 0.1667, 0.1667, 0.1441], ["Ga", 0.3333, 0.5, 0.1441], ["Ga", 0.5, 0.8333, 0.1441], ["Ga", 0.5, 0.3333, 0.1441], ["Ga", 0.6667, 0.6667, 0.1441], ["Ga", 0.8333, 1.0, 0.1441], ["Ga", 0.6667, 0.1667, 0.1441], ["Ga", 0.8333, 0.5, 0.1441], ["Ga", 0.0, 0.8333, 0.1441], ["Ga", 1.0, 0.3333, 0.1441], ["N", 0.0, 0.5, 0.1559], ["N", 0.1667, 0.8333, 0.1559], ["N", 0.0, 0.0, 0.1559], ["N", 0.1667, 0.3333, 0.1559], ["N", 0.3333, 0.6667, 0.1559], ["N", 0.3333, 0.1667, 0.1559], ["N", 0.5, 0.5, 0.1559], ["N", 0.6667, 0.8333, 0.1559], ["N", 0.5, 0.0, 0.1559], ["N", 0.6667, 0.3333, 0.1559], ["N", 0.8333, 0.6667, 0.1559], ["N", 0.8333, 0.1667, 0.1559], ["Ga", 0.0, 0.5, 0.1921], ["Ga", 0.1667, 0.8333, 0.1921], ["Ga", 0.0, 0.0, 0.1921], ["Ga", 0.1667, 0.3333, 0.1921], ["Ga", 0.3333, 0.6667, 0.1921], ["Ga", 0.3333, 0.1667, 0.1921], ["Ga", 0.5, 0.5, 0.1921], ["Ga", 0.6667, 0.8333, 0.1921], ["Ga", 0.5, 0.0, 0.1921], ["Ga", 0.6667, 0.3333, 0.1921], ["Ga", 0.8333, 0.6667, 0.1921], ["Ga", 0.8333, 0.1667, 0.1921], ["N", 0.1667, 0.6667, 0.2039], ["N", 0.3333, 1.0, 0.2039], ["N", 0.1667, 0.1667, 0.2039], ["N", 0.3333, 0.5, 0.2039], ["N", 0.5, 0.8333, 0.2039], ["N", 0.5, 0.3333, 0.2039], ["N", 0.6667, 0.6667, 0.2039], ["N", 0.8333, 1.0, 0.2039], ["N", 0.6667, 0.1667, 0.2039], ["N", 0.8333, 0.5, 0.2039], ["N", 0.0, 0.8333, 0.2039], ["N", 1.0, 0.3333, 0.2039], ["H", 0.3333, 1.0, 0.2228], ["H", 0.1667, 0.1667, 0.2228], ["H", 0.3333, 0.5, 0.2228], ["H", 0.5, 0.8333, 0.2228], ["H", 0.6667, 0.6667, 0.2228], ["H", 0.6667, 0.1667, 0.2228], ["H", 0.8333, 0.5, 0.2228], ["H", 0.0, 0.8333, 0.2228], ["H", 1.0, 0.3333, 0.2228], ["Ba", 0.9843, 0.2599, 0.7636], ["O", 0.9864, 0.5405, 0.554], ["Ba", 0.1593, 0.4287, 0.8194], ["Ba", 0.1012, 0.6999, 0.6922], ["O", 0.0492, 0.339, 0.9053], ["Ba", 0.6563, 0.8662, 0.7578], ["O", 0.7461, 0.5036, 0.9125], ["O", 0.6208, 0.3129, 0.9646], ["O", 0.3064, 0.8787, 0.9134], ["O", 0.142, 0.502, 0.6716], ["O", 0.5144, 0.7246, 0.9103], ["O", 0.6172, 0.3884, 0.738], ["Ba", 0.9829, 0.7553, 0.9322], ["O", 0.7276, 0.2181, 0.6801], ["Ba", 0.0188, 0.0745, 0.5759], ["O", 0.9619, 0.2496, 0.6135], ["O", 0.4105, 0.5786, 0.6113], ["Ba", 0.2771, 0.1575, 0.8194], ["O", 0.2935, 0.9423, 0.673], ["O", 0.2823, 0.116, 0.7402], ["O", 0.0454, 0.7032, 0.74], ["Ba", 0.5054, 0.1363, 0.7537], ["Ba", 0.458, 0.8849, 0.8805], ["O", 0.4944, 0.9496, 0.9654], ["O", 0.6709, 0.0285, 0.7924], ["Ba", 0.4798, 0.1718, 0.6356], ["Ba", 0.5249, 0.9625, 0.6907], ["Ba", 0.7859, 0.0286, 0.6375], ["Ba", 0.4547, 0.8029, 0.8182], ["O", 0.6488, 0.3424, 0.5554], ["Ba", 0.2487, 0.6612, 0.7532], ["Ba", 0.0877, 0.1125, 0.8779], ["Ba", 0.0513, 0.8752, 0.6349], ["O", 0.1731, 0.8787, 0.9648], ["O", 0.8876, 0.0399, 0.7413], ["Ba", 0.5572, 0.3392, 0.8773], ["O", 0.8491, 0.7461, 0.7915], ["Ba", 0.3103, 0.4957, 0.8835], ["O", 0.035, 0.5297, 0.9631], ["Ba", 0.9692, 0.262, 0.6954], ["O", 0.3994, 0.6088, 0.7893], ["O", 0.1972, 0.4302, 0.7339], ["Ba", 0.9202, 0.4678, 0.6362], ["O", 0.8634, 0.1509, 0.9635], ["Ba", 0.2791, 0.8915, 0.5741], ["O", 0.7497, 0.5312, 0.8477], ["Ba", 0.9723, 0.6866, 0.8275], ["Ba", 0.6998, 0.2408, 0.8166], ["O", 0.9415, 0.4398, 0.7981], ["O", 0.8576, 0.1338, 0.5531], ["O", 0.5437, 0.9946, 0.6176], ["O", 0.1929, 0.3225, 0.5553], ["Ba", 0.5563, 0.4833, 0.9413], ["Ba", 0.8948, 0.3357, 0.8718], ["Ba", 0.3517, 0.7483, 0.6345], ["Ba", 0.6772, 0.4158, 0.692], ["O", 0.3604, 0.3613, 0.8474], ["O", 0.324, 0.6855, 0.5545], ["Ba", 0.3661, 0.3607, 0.7567], ["Ba", 0.8378, 0.3523, 0.9386], ["O", 0.9822, 0.2122, 0.8468], ["O", 0.1375, 0.2042, 0.7892], ["O", 0.6338, 0.7801, 0.8413], ["Ba", 0.8626, 0.9815, 0.8188], ["O", 0.5576, 0.5625, 0.553], ["O", 0.5245, 0.7603, 0.6696], ["O", 0.2887, 0.297, 0.9764], ["Ba", 0.1938, 0.3079, 0.6349], ["O", 0.9315, 0.9491, 0.9156], ["O", 0.819, 0.8415, 0.6152], ["O", 0.8884, 0.6268, 0.6685], ["O", 0.1062, 0.6984, 0.6136], ["Ba", 0.835, 0.543, 0.7642], ["Ba", 0.5586, 0.765, 0.5752], ["Ba", 0.3811, 0.0802, 0.9417], ["O", 0.6762, 0.4173, 0.6157], ["Ba", 0.3039, 0.7165, 0.9442], ["O", 0.4943, 0.664, 0.9793], ["Ba", 0.1382, 0.4832, 0.58], ["O", 0.7997, 0.7111, 0.966], ["O", 0.9909, 0.9042, 0.8502], ["Ba", 0.4187, 0.3296, 0.5763], ["Ba", 0.6293, 0.6131, 0.637], ["O", 0.2702, 0.0927, 0.5532], ["O", 0.8909, 0.8342, 0.5439], ["Ba", 0.1006, 0.2102, 0.9377], ["Ba", 0.2465, 0.1256, 0.6917], ["O", 0.6242, 0.159, 0.8659], ["Ba", 0.5788, 0.5474, 0.8162], ["O", 0.2601, 0.6413, 0.8502], ["Ba", 0.3632, 0.536, 0.6911], ["O", 0.3482, 0.2926, 0.9128], ["Ba", 0.7115, 0.8885, 0.9427], ["O", 0.5146, 0.9888, 0.5549], ["O", 0.5009, 0.2643, 0.7966], ["O", 0.4616, 0.8748, 0.7359], ["Ba", 0.0422, 0.9389, 0.7542], ["O", 0.0451, 0.135, 0.6691], ["Ba", 0.808, 0.5854, 0.5755], ["Ba", 0.7598, 0.7415, 0.8769], ["Ba", 0.7069, 0.1848, 0.5805], ["O", 0.2476, 0.1236, 0.6152], ["O", 0.4353, 0.3609, 0.6738]]}, "structure_after_r2scan": {"lattice_angstrom": [[9.567, 5.524, 0.0], [-9.567, 5.524, 0.0], [0.0, 0.0, 54.083]], "sites_fractional": [["Ga", 0.9938, 0.5063, 0.521], ["Ga", 0.173, 0.8329, 0.5107], ["Ga", 0.9873, 0.9788, 0.5175], ["Ga", 0.168, 0.3288, 0.5216], ["Ga", 0.3302, 0.6626, 0.5213], ["Ga", 0.3196, 0.1518, 0.5209], ["Ga", 0.5043, 0.5047, 0.5208], ["Ga", 0.6682, 0.8334, 0.5123], ["Ga", 0.5077, 0.0008, 0.5208], ["Ga", 0.6607, 0.3337, 0.5217], ["Ga", 0.8399, 0.6862, 0.5179], ["Ga", 0.8389, 0.1683, 0.5208], ["N", 0.1669, 0.6628, 0.5066], ["N", 0.3415, 0.9999, 0.5064], ["N", 0.155, 0.1555, 0.5079], ["N", 0.3341, 0.4987, 0.5083], ["N", 0.4981, 0.8297, 0.5073], ["N", 0.4895, 0.3275, 0.5089], ["N", 0.6675, 0.6669, 0.5054], ["N", 0.8337, 0.0007, 0.5058], ["N", 0.6713, 0.1706, 0.5083], ["N", 0.8267, 0.5066, 0.5083], ["N", 0.0087, 0.832, 0.5033], ["N", 0.0033, 0.34, 0.5089], ["Ga", 0.1663, 0.663, 0.4704], ["Ga", 0.3372, 0.0033, 0.4703], ["Ga", 0.1657, 0.1663, 0.4717], ["Ga", 0.3334, 0.4994, 0.4722], ["Ga", 0.4975, 0.8328, 0.4708], ["Ga", 0.4987, 0.3327, 0.4724], ["Ga", 0.6659, 0.6645, 0.4698], ["Ga", 0.8347, 0.0025, 0.4699], ["Ga", 0.668, 0.1681, 0.4721], ["Ga", 0.8319, 0.5001, 0.4719], ["Ga", 0.9996, 0.8332, 0.4684], ["Ga", 0.0012, 0.3344, 0.4724], ["N", 0.0, 0.5, 0.4589], ["N", 0.1667, 0.8333, 0.4589], ["N", 0.0, 0.0, 0.4589], ["N", 0.1667, 0.3333, 0.4589], ["N", 0.3333, 0.6667, 0.4589], ["N", 0.3333, 0.1667, 0.4589], ["N", 0.5, 0.5, 0.4589], ["N", 0.6667, 0.8333, 0.4589], ["N", 0.5, 0.0, 0.4589], ["N", 0.6667, 0.3333, 0.4589], ["N", 0.8333, 0.6667, 0.4589], ["N", 0.8333, 0.1667, 0.4589], ["Ga", 0.0, 0.5, 0.4227], ["Ga", 0.1667, 0.8333, 0.4227], ["Ga", 0.0, 0.0, 0.4227], ["Ga", 0.1667, 0.3333, 0.4227], ["Ga", 0.3333, 0.6667, 0.4227], ["Ga", 0.3333, 0.1667, 0.4227], ["Ga", 0.5, 0.5, 0.4227], ["Ga", 0.6667, 0.8333, 0.4227], ["Ga", 0.5, 0.0, 0.4227], ["Ga", 0.6667, 0.3333, 0.4227], ["Ga", 0.8333, 0.6667, 0.4227], ["Ga", 0.8333, 0.1667, 0.4227], ["N", 0.1667, 0.6667, 0.4109], ["N", 0.3333, 1.0, 0.4109], ["N", 0.1667, 0.1667, 0.4109], ["N", 0.3333, 0.5, 0.4109], ["N", 0.5, 0.8333, 0.4109], ["N", 0.5, 0.3333, 0.4109], ["N", 0.6667, 0.6667, 0.4109], ["N", 0.8333, 1.0, 0.4109], ["N", 0.6667, 0.1667, 0.4109], ["N", 0.8333, 0.5, 0.4109], ["N", 0.0, 0.8333, 0.4109], ["N", 1.0, 0.3333, 0.4109], ["Ga", 0.1667, 0.6667, 0.3747], ["Ga", 0.3333, 1.0, 0.3747], ["Ga", 0.1667, 0.1667, 0.3747], ["Ga", 0.3333, 0.5, 0.3747], ["Ga", 0.5, 0.8333, 0.3747], ["Ga", 0.5, 0.3333, 0.3747], ["Ga", 0.6667, 0.6667, 0.3747], ["Ga", 0.8333, 1.0, 0.3747], ["Ga", 0.6667, 0.1667, 0.3747], ["Ga", 0.8333, 0.5, 0.3747], ["Ga", 0.0, 0.8333, 0.3747], ["Ga", 1.0, 0.3333, 0.3747], ["N", 0.0, 0.5, 0.3629], ["N", 0.1667, 0.8333, 0.3629], ["N", 0.0, 0.0, 0.3629], ["N", 0.1667, 0.3333, 0.3629], ["N", 0.3333, 0.6667, 0.3629], ["N", 0.3333, 0.1667, 0.3629], ["N", 0.5, 0.5, 0.3629], ["N", 0.6667, 0.8333, 0.3629], ["N", 0.5, 0.0, 0.3629], ["N", 0.6667, 0.3333, 0.3629], ["N", 0.8333, 0.6667, 0.3629], ["N", 0.8333, 0.1667, 0.3629], ["Ga", 0.0, 0.5, 0.3267], ["Ga", 0.1667, 0.8333, 0.3267], ["Ga", 0.0, 0.0, 0.3267], ["Ga", 0.1667, 0.3333, 0.3267], ["Ga", 0.3333, 0.6667, 0.3267], ["Ga", 0.3333, 0.1667, 0.3267], ["Ga", 0.5, 0.5, 0.3267], ["Ga", 0.6667, 0.8333, 0.3267], ["Ga", 0.5, 0.0, 0.3267], ["Ga", 0.6667, 0.3333, 0.3267], ["Ga", 0.8333, 0.6667, 0.3267], ["Ga", 0.8333, 0.1667, 0.3267], ["N", 0.1667, 0.6667, 0.3149], ["N", 0.3333, 1.0, 0.3149], ["N", 0.1667, 0.1667, 0.3149], ["N", 0.3333, 0.5, 0.3149], ["N", 0.5, 0.8333, 0.3149], ["N", 0.5, 0.3333, 0.3149], ["N", 0.6667, 0.6667, 0.3149], ["N", 0.8333, 1.0, 0.3149], ["N", 0.6667, 0.1667, 0.3149], ["N", 0.8333, 0.5, 0.3149], ["N", 0.0, 0.8333, 0.3149], ["N", 1.0, 0.3333, 0.3149], ["H", 0.3333, 1.0, 0.296], ["H", 0.1667, 0.1667, 0.296], ["H", 0.3333, 0.5, 0.296], ["H", 0.5, 0.8333, 0.296], ["H", 0.6667, 0.6667, 0.296], ["H", 0.6667, 0.1667, 0.296], ["H", 0.8333, 0.5, 0.296], ["H", 0.0, 0.8333, 0.296], ["H", 1.0, 0.3333, 0.296], ["Ga", 0.0095, 0.5089, 0.9965], ["Ga", 0.1747, 0.8461, 0.9977], ["Ga", 0.9908, 0.9888, 0.0065], ["Ga", 0.1758, 0.3272, 0.0011], ["Ga", 0.3495, 0.6697, 0.0031], ["Ga", 0.3292, 0.1859, 0.0008], ["Ga", 0.4945, 0.5115, 0.002], ["Ga", 0.6466, 0.8116, 0.0023], ["Ga", 0.5055, 0.0019, 0.9972], ["Ga", 0.6637, 0.334, 0.9972], ["Ga", 0.829, 0.6692, 0.9976], ["Ga", 0.8368, 0.1659, 0.996], ["N", 0.1783, 0.6763, 0.0099], ["N", 0.3415, 0.0167, 0.01], ["N", 0.1538, 0.1555, 0.0145], ["N", 0.326, 0.4959, 0.0145], ["N", 0.5016, 0.8418, 0.0143], ["N", 0.5025, 0.3438, 0.0116], ["N", 0.6684, 0.6627, 0.0142], ["N", 0.8221, 0.99, 0.0101], ["N", 0.6725, 0.17, 0.0099], ["N", 0.8366, 0.5027, 0.0093], ["N", 0.0005, 0.8274, 0.0119], ["N", 0.0062, 0.3348, 0.0092], ["Ga", 0.1675, 0.6677, 0.0469], ["Ga", 0.3354, 0.0024, 0.0467], ["Ga", 0.1666, 0.1664, 0.0499], ["Ga", 0.3325, 0.4994, 0.0497], ["Ga", 0.5001, 0.8356, 0.0493], ["Ga", 0.5018, 0.3351, 0.0477], ["Ga", 0.6678, 0.6659, 0.0491], ["Ga", 0.8299, 0.9997, 0.0479], ["Ga", 0.6672, 0.1671, 0.0464], ["Ga", 0.8334, 0.5001, 0.0462], ["Ga", 1.0, 0.8299, 0.0482], ["Ga", 0.0005, 0.3341, 0.0464], ["N", 0.0, 0.5, 0.0599], ["N", 0.1667, 0.8333, 0.0599], ["N", 0.0, 0.0, 0.0599], ["N", 0.1667, 0.3333, 0.0599], ["N", 0.3333, 0.6667, 0.0599], ["N", 0.3333, 0.1667, 0.0599], ["N", 0.5, 0.5, 0.0599], ["N", 0.6667, 0.8333, 0.0599], ["N", 0.5, 0.0, 0.0599], ["N", 0.6667, 0.3333, 0.0599], ["N", 0.8333, 0.6667, 0.0599], ["N", 0.8333, 0.1667, 0.0599], ["Ga", 0.0, 0.5, 0.096], ["Ga", 0.1667, 0.8333, 0.096], ["Ga", 0.0, 0.0, 0.096], ["Ga", 0.1667, 0.3333, 0.096], ["Ga", 0.3333, 0.6667, 0.096], ["Ga", 0.3333, 0.1667, 0.096], ["Ga", 0.5, 0.5, 0.096], ["Ga", 0.6667, 0.8333, 0.096], ["Ga", 0.5, 0.0, 0.096], ["Ga", 0.6667, 0.3333, 0.096], ["Ga", 0.8333, 0.6667, 0.096], ["Ga", 0.8333, 0.1667, 0.096], ["N", 0.1667, 0.6667, 0.1079], ["N", 0.3333, 1.0, 0.1079], ["N", 0.1667, 0.1667, 0.1079], ["N", 0.3333, 0.5, 0.1079], ["N", 0.5, 0.8333, 0.1079], ["N", 0.5, 0.3333, 0.1079], ["N", 0.6667, 0.6667, 0.1079], ["N", 0.8333, 1.0, 0.1079], ["N", 0.6667, 0.1667, 0.1079], ["N", 0.8333, 0.5, 0.1079], ["N", 0.0, 0.8333, 0.1079], ["N", 1.0, 0.3333, 0.1079], ["Ga", 0.1667, 0.6667, 0.1441], ["Ga", 0.3333, 1.0, 0.1441], ["Ga", 0.1667, 0.1667, 0.1441], ["Ga", 0.3333, 0.5, 0.1441], ["Ga", 0.5, 0.8333, 0.1441], ["Ga", 0.5, 0.3333, 0.1441], ["Ga", 0.6667, 0.6667, 0.1441], ["Ga", 0.8333, 1.0, 0.1441], ["Ga", 0.6667, 0.1667, 0.1441], ["Ga", 0.8333, 0.5, 0.1441], ["Ga", 0.0, 0.8333, 0.1441], ["Ga", 1.0, 0.3333, 0.1441], ["N", 0.0, 0.5, 0.1559], ["N", 0.1667, 0.8333, 0.1559], ["N", 0.0, 0.0, 0.1559], ["N", 0.1667, 0.3333, 0.1559], ["N", 0.3333, 0.6667, 0.1559], ["N", 0.3333, 0.1667, 0.1559], ["N", 0.5, 0.5, 0.1559], ["N", 0.6667, 0.8333, 0.1559], ["N", 0.5, 0.0, 0.1559], ["N", 0.6667, 0.3333, 0.1559], ["N", 0.8333, 0.6667, 0.1559], ["N", 0.8333, 0.1667, 0.1559], ["Ga", 0.0, 0.5, 0.1921], ["Ga", 0.1667, 0.8333, 0.1921], ["Ga", 0.0, 0.0, 0.1921], ["Ga", 0.1667, 0.3333, 0.1921], ["Ga", 0.3333, 0.6667, 0.1921], ["Ga", 0.3333, 0.1667, 0.1921], ["Ga", 0.5, 0.5, 0.1921], ["Ga", 0.6667, 0.8333, 0.1921], ["Ga", 0.5, 0.0, 0.1921], ["Ga", 0.6667, 0.3333, 0.1921], ["Ga", 0.8333, 0.6667, 0.1921], ["Ga", 0.8333, 0.1667, 0.1921], ["N", 0.1667, 0.6667, 0.2039], ["N", 0.3333, 1.0, 0.2039], ["N", 0.1667, 0.1667, 0.2039], ["N", 0.3333, 0.5, 0.2039], ["N", 0.5, 0.8333, 0.2039], ["N", 0.5, 0.3333, 0.2039], ["N", 0.6667, 0.6667, 0.2039], ["N", 0.8333, 1.0, 0.2039], ["N", 0.6667, 0.1667, 0.2039], ["N", 0.8333, 0.5, 0.2039], ["N", 0.0, 0.8333, 0.2039], ["N", 1.0, 0.3333, 0.2039], ["H", 0.3333, 1.0, 0.2228], ["H", 0.1667, 0.1667, 0.2228], ["H", 0.3333, 0.5, 0.2228], ["H", 0.5, 0.8333, 0.2228], ["H", 0.6667, 0.6667, 0.2228], ["H", 0.6667, 0.1667, 0.2228], ["H", 0.8333, 0.5, 0.2228], ["H", 0.0, 0.8333, 0.2228], ["H", 1.0, 0.3333, 0.2228], ["Ba", 0.016, 0.2502, 0.7648], ["O", 0.9885, 0.5495, 0.5533], ["Ba", 0.2085, 0.4338, 0.8198], ["Ba", 0.0695, 0.6546, 0.6921], ["O", 0.068, 0.3544, 0.9077], ["Ba", 0.6947, 0.8644, 0.7569], ["O", 0.7519, 0.5176, 0.9118], ["O", 0.6292, 0.3208, 0.9641], ["O", 0.2988, 0.8842, 0.9127], ["O", 0.1029, 0.4475, 0.6725], ["O", 0.4971, 0.7175, 0.9123], ["O", 0.656, 0.3762, 0.739], ["Ba", 0.9879, 0.756, 0.9335], ["O", 0.6963, 0.1631, 0.678], ["Ba", 0.0124, 0.0688, 0.576], ["O", 0.9315, 0.209, 0.6129], ["O", 0.3837, 0.5453, 0.6111], ["Ba", 0.3084, 0.1557, 0.8218], ["O", 0.25, 0.8994, 0.6712], ["O", 0.3157, 0.111, 0.7371], ["O", 0.0773, 0.6981, 0.7398], ["Ba", 0.5325, 0.1244, 0.7547], ["Ba", 0.4477, 0.8735, 0.8804], ["O", 0.5004, 0.9542, 0.9648], ["O", 0.7273, 0.0296, 0.7923], ["Ba", 0.4385, 0.1326, 0.6355], ["Ba", 0.4857, 0.9257, 0.6923], ["Ba", 0.7612, 0.9928, 0.6382], ["Ba", 0.5115, 0.8107, 0.8192], ["O", 0.6492, 0.3362, 0.5551], ["Ba", 0.2811, 0.6571, 0.7557], ["Ba", 0.1303, 0.0899, 0.8809], ["Ba", 0.0215, 0.8413, 0.6352], ["O", 0.1774, 0.883, 0.9652], ["O", 0.926, 0.0377, 0.7382], ["Ba", 0.5887, 0.3363, 0.8767], ["O", 0.9103, 0.7528, 0.7923], ["Ba", 0.3288, 0.4853, 0.8844], ["O", 0.0324, 0.5348, 0.9632], ["Ba", 0.9305, 0.2037, 0.6958], ["O", 0.4376, 0.6083, 0.7912], ["O", 0.2317, 0.4286, 0.7371], ["Ba", 0.8844, 0.4237, 0.6371], ["O", 0.8642, 0.1531, 0.9629], ["Ba", 0.2807, 0.884, 0.5754], ["O", 0.7896, 0.5146, 0.8473], ["Ba", 0.0241, 0.6739, 0.8288], ["Ba", 0.7314, 0.2365, 0.8162], ["O", 0.9836, 0.4345, 0.7982], ["O", 0.8572, 0.143, 0.5533], ["O", 0.481, 0.9489, 0.6124], ["O", 0.1887, 0.3159, 0.5549], ["Ba", 0.5586, 0.4867, 0.9406], ["Ba", 0.9204, 0.3013, 0.8709], ["Ba", 0.3158, 0.712, 0.6348], ["Ba", 0.6446, 0.3632, 0.6924], ["O", 0.4148, 0.3759, 0.847], ["O", 0.3164, 0.6722, 0.5546], ["Ba", 0.3951, 0.3477, 0.7574], ["Ba", 0.8441, 0.358, 0.9376], ["O", 0.047, 0.2073, 0.8491], ["O", 0.1742, 0.1894, 0.7886], ["O", 0.6849, 0.7704, 0.8394], ["Ba", 0.9142, 0.9702, 0.819], ["O", 0.5541, 0.5538, 0.5532], ["O", 0.4822, 0.7263, 0.6703], ["O", 0.2896, 0.2968, 0.9759], ["Ba", 0.1614, 0.2735, 0.6356], ["O", 0.9434, 0.9518, 0.9156], ["O", 0.7796, 0.7962, 0.6152], ["O", 0.8454, 0.5722, 0.6696], ["O", 0.0642, 0.6527, 0.6146], ["Ba", 0.8737, 0.5393, 0.7651], ["Ba", 0.5429, 0.7442, 0.5782], ["Ba", 0.3849, 0.0857, 0.9418], ["O", 0.6419, 0.3811, 0.615], ["Ba", 0.305, 0.7189, 0.9436], ["O", 0.4953, 0.6649, 0.9786], ["Ba", 0.1212, 0.4683, 0.5794], ["O", 0.8011, 0.7164, 0.9663], ["O", 0.0377, 0.8885, 0.8518], ["Ba", 0.4131, 0.3214, 0.5769], ["Ba", 0.5981, 0.5704, 0.6382], ["O", 0.2691, 0.0863, 0.5525], ["O", 0.8852, 0.8338, 0.5436], ["Ba", 0.0994, 0.2085, 0.9382], ["Ba", 0.2097, 0.0838, 0.6925], ["O", 0.6445, 0.1427, 0.8643], ["Ba", 0.62, 0.541, 0.8158], ["O", 0.2936, 0.6519, 0.8489], ["Ba", 0.3313, 0.4939, 0.6915], ["O", 0.3594, 0.2862, 0.9119], ["Ba", 0.7105, 0.8869, 0.9416], ["O", 0.5095, 0.9807, 0.5538], ["O", 0.5238, 0.2435, 0.7971], ["O", 0.4945, 0.8738, 0.7387], ["Ba", 0.0805, 0.9347, 0.7555], ["O", 0.9988, 0.0819, 0.6662], ["Ba", 0.8013, 0.5756, 0.5767], ["Ba", 0.8014, 0.7283, 0.8757], ["Ba", 0.6898, 0.1681, 0.5811], ["O", 0.2133, 0.0892, 0.6139], ["O", 0.3975, 0.3123, 0.673]]}, "definitions": "The barrier for holes is the channel's valence edge less the insulator's, and that for electrons is the insulator's conduction edge less the channel's. By our own rule, the glass's valence edge passes over one filled level for every 20 anions, which in oxides usually puts it 0.2 to 0.7 eV under the highest, and with nitrogen can put it further. Its conduction edge passes over up to as many empty levels that are spread over fewer than ten atoms.", "run_times": ["r²SCAN and HSE06 on the channel's crystal (4 atoms): 11 s on 16 vCPUs (Intel Xeon).", "melt, quench and vibrations of the glass with PET-MAD, 6 runs (88 atoms): 935 to 1,506 s each on 4 vCPUs (AMD EPYC).", "r²SCAN relaxation of the glass in the DFT code, 6 runs (88 atoms): 201 to 2,735 s each on 16 vCPUs (AMD EPYC, Intel Xeon).", "levels of the glass in the DFT code, once with HSE06 and twice with dielectric-dependent PBE0, 6 runs (88 atoms): 299 to 526 s each on 16 vCPUs (AMD EPYC, Intel Xeon).", "melt and quench of the insulator on the channel with PET-MAD, 10 runs (271 atoms): 579 to 2,046 s each on 16 vCPUs (AMD EPYC, Intel Xeon).", "r²SCAN relaxation of the stack in the DFT code, 10 runs (361 atoms): 545 to 1,443 s each on 16 vCPUs (AMD EPYC, Intel Xeon)."]}